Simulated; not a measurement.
{"formula": "Sc3Ni2Ir", "space_group": "P4/mmm", "property": "plasma frequency and Fermi velocity", "method": {"name": "r²SCAN", "program": "The DFT code and BoltzTraP2 26.3.1", "known_error": "In our tests on 28 metals, its plasma frequencies missed the measured ones by 13% in the median and were mostly too high, most of all in the magnets Fe and FeSn, at 1.7 and 2.6 times the measured."}, "notes": ["BoltzTraP2 interpolated the bands from 216 irreducible k-points. The sums over the Fermi surface are at 300 K, without spin–orbit coupling. The plasma frequency is Drude's, unscreened. All electrons are taken to have one mean free path λ, which isn't calculated. Correlations that make electrons heavier are left out."], "caution": "The crystal's structure or ground state is in some doubt; see the notes after the results.", "structure": {"cell": {"a": 3.152, "c": 9.627}, "sites": [["Sc", "1a", 0, 0, 0], ["Sc", "2g", 0, 0, 0.3284], ["Ni", "2h", 0.5, 0.5, 0.1629], ["Ir", "1d", 0.5, 0.5, 0.5]], "relaxed_in": "r²SCAN", "starting_structure": "a calculated one from the Alexandria database"}, "values": {"plasma_frequency_eV": 5.28, "rms_fermi_velocity_1e5_m_per_s": 5.67, "resistivity_times_mean_free_path_1e-16_ohm_m2": 10.6, "lowest_plasma_frequency_eV": 4.71, "highest_plasma_frequency_eV": 6.26, "resistivity_times_mean_free_path_along_best_axis_1e-16_ohm_m2": 8.22, "resistivity_times_mean_free_path_along_worst_axis_1e-16_ohm_m2": 12.3}, "ground_state": {"method": "r²SCAN", "program": "dft", "energy_above_hull_meV_per_atom": 18, "magnetic_order": "none"}, "notes_on_the_results": {"notes": ["The plasma frequency is 4.71 eV in the ab plane and 6.26 along c, with a root mean square of 5.28. On their own k-mesh, these sums have 0.53 states per eV and atom at the Fermi level.", "The resistivity times λ is 12.3 × 10⁻¹⁶ Ω m² in the ab plane and 8.22 along c, with a harmonic mean of 10.6.", "The remaining notes are on the crystal's structure and ground state.", "Another structure of this formula, one from Alexandria in space group P-3m1, lies 15 meV per atom below the crystal."]}, "run_times": {"this_property": ["r²SCAN single point with band energies, 3 runs (6 atoms, 486 k-points): from 23 s (bands at 84 k-points) to 31 s (bands at 216 k-points) on 4 vCPUs, summing to 78 s.", "BoltzTraP2, band interpolation and Boltzmann transport, 2 runs (6 atoms, 6 bands): 14 s (84 irreducible k-points) and 14 s (216 irreducible k-points) on 4 vCPUs (AMD EPYC).", "Together these used 7.1 vCPU-minutes."]}}